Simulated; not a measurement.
{"formula": "La4N3F", "space_group": "Cmmm", "property": "band gap", "method": {"name": "HSE06, without phonons or spin–orbit coupling", "program": "dft", "known_error": "In our tests HSE06 closed several narrow gaps, of up to 0.3 eV, and an optical one of 0.75 eV. A zero can also be false where the real crystal has a lower symmetry."}, "notes": ["The calculation keeps the crystal's symmetry, so it could miss a gap that needs orbitals or charges to order, or atoms to pair."], "values": {"band_gap_eV": 0.0}, "structure": {"cell": {"a": 7.51, "b": 10.492, "c": 3.714}, "sites": [["La", "4g", 0.2652, 0, 0], ["La", "4j", 0, 0.2552, 0.5], ["N", "2c", 0.5, 0, 0.5], ["N", "4e", 0.25, 0.25, 0], ["F", "2d", 0, 0, 0.5]], "relaxed_in": "r²SCAN", "starting_structure": "a calculated one from the Alexandria database"}, "ground_state": {"method": "r²SCAN", "program": "dft", "energy_above_hull_meV_per_atom": 23, "band_gap_eV": 0.0, "magnetic_order": "none"}, "run_times": {"this_property": ["HSE06 single point with band energies (8 atoms, 128 k-points, bands at 5 k-points): 22 s on 16 vCPUs (AMD EPYC)."]}}